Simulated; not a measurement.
{"formula": "Ca2NiAl3", "space_group": "P6_3/mmc", "property": "electric field gradients and quadrupole couplings", "method": {"name": "r²SCAN", "program": "our DFT code", "known_error": "In our tests on 74 crystals, 83 quadrupole couplings of various elements lay typically 10% from the measured ones, and within 25% four times in five, though small ones can be far off."}, "notes": ["The gradients are for atoms at rest. Vzz is the tensor's principal value of largest size. A coupling is the size of eQVzz/h, for the isotope's tabulated quadrupole moment Q (Stone, IAEA, INDC(NDS)-0833, 2021).", "The gradient at Ni is less sure than the known error says. In our repeats of gradients over 0.3 × 10²¹ V/m² that passed our other checks, our DFT code's and VASP's sizes differed by over a quarter at 17 of 48 sites of Ni and 12 of 44 of Ir, against 4% of all others."], "caution": "Some of these results are doubtful; see the notes after them.", "structure": {"cell": {"a": 5.591, "c": 8.58}, "sites": [["Ca", "4f", "1/3", "2/3", 0.0567], ["Ni", "2a", 0, 0, 0], ["Al", "6h", 0.841, 0.682, 0.25]], "relaxed_in": "r²SCAN", "starting_structure": "a calculated one from the Alexandria database"}, "values": {"sites": {"Ca": {"Vzz_1e21_V_per_m2": 1.42, "asymmetry": 0.0, "isotope": "43Ca", "quadrupole_coupling_size_MHz": 1.4, "highest_NQR_line_MHz": 0.299}, "Ni": {"Vzz_1e21_V_per_m2": 1.96, "asymmetry": 0.0, "isotope": "61Ni", "quadrupole_coupling_size_MHz": 7.66, "highest_NQR_line_MHz": 3.83}, "Al": {"Vzz_1e21_V_per_m2": -1.38, "asymmetry": 0.16, "Vzz_axis": "along c", "isotope": "27Al", "quadrupole_coupling_size_MHz": 4.88, "highest_NQR_line_MHz": 1.46}}}, "ground_state": {"method": "r²SCAN", "program": "our DFT code", "energy_above_hull_meV_per_atom": 36, "magnetic_order": "none"}, "notes_on_the_results": {"notes": ["By Löwdin's projections, Al's p orbital along the axis of Vzz holds 0.96 electrons, and the two across it 0.77 each on average. These counts move charge from anions to cations, so they compare only between sites with like neighbours, and to about 0.03 electron. In our tests an imbalance of under 0.2 electron followed the gradient poorly.", "At Ca and Ni, a coarser mesh of k-points may change the gradient by up to a quarter, or by 0.04 × 10²¹ V/m² where it is small."]}, "run_times": {"this_property": ["Our DFT code, r²SCAN single point with electric field gradients (12 atoms, 1,152 k-points): 10 s on 16 vCPUs (AMD EPYC).", "Our DFT code, r²SCAN single point with electric field gradients (12 atoms, 486 k-points): 15 s on 4 vCPUs (AMD EPYC).", "Our DFT code, r²SCAN single point (12 atoms, 486 k-points): 23 s on 4 vCPUs (AMD EPYC).", "Together these used 5.2 vCPU-minutes."]}}